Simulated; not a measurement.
{"material": "amorphous SiO₂/largely crystalline HfO₂ with an oxide layer of 75% Nb and 25% Be", "family": "dipole layers between amorphous silica and largely crystalline hafnia", "design": {"dopant": "Nb", "codopant": "Be", "share": 25}, "added_cations_1e14_per_cm2": {"Be": 1.81, "Nb": 5.44}, "method": "Learned potentials made this structure. NEP89 quenched the two films, and PET-MAD relaxed them, and then, with every mass set to 25 u, melted the middle of the stack at 5000 K, held it at 3200 K for 4.5 ps, cooled it to 1400 K in 9 ps and then to 100 K, and relaxed it. r²SCAN at 500 eV (PAW, Γ point, dipole correction) then relaxed it for up to 12 steps, towards 0.12 eV/Å. Atoms tagged 0 stayed where the potentials put them, and those tagged 2 moved as one body. The undoped stacks' and crystalline oxides' values were calculated beforehand in the DFT code, with the same PAW files. A threshold shift is the vacuum step of a blank, which is the same stack with a layer of HfO₂, less this stack's.", "check_against_measurements": "This method missed its check: for six elements, differences between mean shifts were 0.32 V off, where 0.25 was allowed and predicting no change gives 0.44. That supports a large change's direction, and not its size. The other quantities are unchecked. No measured shift was compared for Be. No measured shift was compared for Nb.", "limits": "There is no silicon channel, gate metal or fixed charge, and the layer was put at the interface by hand. The potentials have no explicit long-range electrostatics. PET-MAD's energies favour large dipoles more than r²SCAN's do, so it probably exaggerates differences between layers. The slab's free faces can set its gap. The melt's height is fixed by an assumed volume for each oxide, which the added thickness mostly repeats.", "note": "This is one small glass. Its step scatters from glass to glass by 0.6 to 1.2 V, depending on the layer, so only the mean of many is a prediction. A state's shares are as the DFT code divides it among the atoms, and another division would give other shares.", "zero_of_the_shifts": "The blank only adds HfO₂ to HfO₂, which should shift nothing, yet its vacuum step lies 0.26 ± 0.05 V from that of the stack with no layer, for an unknown cause. So the zero of these shifts is unsure by about that much, and those from the blank were mostly more negative than the measured ones. This layer's mean shift is negative from the blank and positive from the stack with no layer, so the calculation doesn't show which way it moves a threshold.", "threshold_shift_of_all_cells_V": {"mean": -0.161, "standard_error": 0.064, "cells": 128, "mean_from_the_stack_with_no_layer": 0.104}, "r2SCAN": {"vacuum_step_hafnia_less_silica_eV": -1.133, "slab_gap_eV": 2.634, "highest_filled_state_shares": {"Si": 0.0, "O": 0.95, "Hf": 0.05, "Nb": 0.0, "Be": 0.0}, "lowest_empty_state_shares": {"Si": 0.01, "O": 0.32, "Hf": 0.06, "Nb": 0.61, "Be": 0.0}, "threshold_shift_V": -0.95, "largest_force_left_eV_per_angstrom": 0.106, "dopants": {"Be": {"effective_coordination_number": 3.03, "oxygen_bond_angstrom": 1.587, "share_of_its_oxygens_on_Si": 0.33, "share_of_its_oxygens_on_Hf": 0.67}, "Nb": {"effective_coordination_number": 5.55, "oxygen_bond_angstrom": 1.97, "share_of_its_oxygens_on_Si": 0.5, "share_of_its_oxygens_on_Hf": 0.54}}, "Si_O_Si_bridges": 41, "oxygens_on_one_Si": 16, "O_O_bonds": 0}, "structure_from_the_learned_potentials": {"cell_angstrom": [10.5, 10.5, 29.0], "elements": "Si Si Si O O Si O Si O O O O O Si O Si O Si O O O Si O O Si O O O O O Si Si Si O Si Si O Si O O O O Si O Si O O O O O Si Si O O O Si Si O O O Si O O Si O O O O O O O O Hf O O O Hf O O O O O O O O O O O Hf Hf O O O O Hf O Hf Hf Hf Hf Hf O O O O Hf O Hf O Hf Hf O O O O Hf O O Hf O Hf Hf Hf O O Hf Hf O Hf Hf O O O O Hf O O O O O O O O O O O O Nb O O Be O O Nb O O O Nb O Nb Nb O Be O O O O O Nb", "tags": "1000001001111010101000100000111111001100000110100011111111101111011010001222122122122221111112211121212112121222112111222112211122122121112212211111111111111111111111111", "positions_angstrom": [[4.912, 5.862, 11.789], [4.351, 6.326, 8.802], [2.448, 8.462, 7.953], [2.838, 4.144, 6.113], [7.627, 9.33, 5.255], [5.653, 1.527, 7.702], [5.085, 0.819, 9.021], [7.677, 0.293, 5.949], [6.146, 0.677, 6.383], [1.895, 6.667, 12.147], [9.863, 8.872, 13.021], [4.18, 6.241, 10.395], [3.458, 1.161, 16.078], [7.079, 5.138, 6.055], [8.431, 6.446, 12.534], [1.261, 4.443, 6.362], [2.137, 4.444, 10.462], [0.442, 7.311, 6.303], [4.372, 9.496, 10.886], [1.574, 8.473, 6.569], [0.241, 3.421, 5.561], [9.214, 2.897, 5.878], [2.15, 9.708, 14.894], [8.537, 1.519, 5.219], [8.112, 7.9, 5.885], [5.745, 7.101, 8.643], [7.882, 7.853, 7.506], [10.353, 6.924, 7.754], [0.003, 3.05, 10.207], [1.746, 9.26, 12.088], [0.144, 7.273, 9.336], [0.138, 9.381, 11.695], [7.305, 5.487, 13.124], [0.094, 5.794, 10.007], [7.291, 6.694, 8.495], [4.309, 4.074, 6.791], [2.616, 5.913, 17.899], [8.879, 9.406, 14.212], [3.362, 9.729, 8.301], [4.557, 2.524, 7.104], [8.149, 4.062, 5.494], [8.451, 0.153, 7.367], [8.473, 1.536, 8.236], [9.977, 8.183, 10.65], [3.9, 10.465, 9.651], [7.405, 5.312, 7.647], [1.459, 8.231, 9.238], [3.285, 7.091, 7.867], [7.002, 2.208, 8.305], [9.685, 7.836, 5.451], [3.243, 10.177, 11.955], [9.701, 1.812, 10.932], [8.081, 6.706, 9.857], [3.757, 4.928, 12.486], [10.498, 0.44, 11.363], [3.536, 0.198, 14.702], [0.894, 3.677, 14.278], [8.83, 1.184, 9.74], [1.08, 4.393, 12.874], [4.376, 4.826, 8.226], [2.237, 5.071, 11.947], [6.275, 5.009, 11.928], [5.311, 7.775, 16.026], [0.764, 4.345, 9.593], [0.984, 4.418, 7.982], [2.806, 0.692, 10.629], [3.819, 8.972, 13.194], [9.368, 2.627, 7.476], [7.318, 8.856, 14.102], [7.318, 6.586, 5.321], [1.026, 5.926, 5.725], [5.529, 4.662, 5.866], [1.12, 9.716, 19.721], [3.916, 6.259, 21.959], [6.404, 1.013, 23.718], [3.916, 9.758, 21.961], [6.768, 2.579, 19.608], [6.446, 6.259, 21.761], [1.199, 6.255, 21.782], [0.911, 7.045, 14.832], [6.403, 4.51, 23.715], [3.604, 1.005, 23.779], [5.276, 1.015, 20.089], [8.843, 8.007, 23.781], [1.158, 4.506, 23.738], [6.404, 8.015, 23.711], [9.173, 2.752, 21.967], [0.049, 4.435, 20.157], [6.511, 9.642, 19.6], [6.464, 0.785, 16.321], [5.039, 8.332, 20.045], [6.485, 6.244, 14.425], [7.385, 9.702, 17.206], [6.445, 9.766, 21.757], [2.455, 6.256, 23.362], [7.84, 6.497, 17.035], [1.24, 6.22, 19.706], [1.785, 2.37, 16.412], [10.291, 1.004, 22.262], [3.954, 0.973, 18.467], [7.696, 9.757, 23.346], [3.648, 6.878, 14.366], [1.2, 9.757, 21.781], [5.408, 4.118, 19.883], [0.408, 2.867, 18.063], [2.455, 2.755, 23.361], [9.967, 3.169, 14.807], [10.288, 4.504, 22.264], [9.598, 9.05, 15.63], [7.696, 6.257, 23.348], [2.455, 9.756, 23.362], [9.173, 9.755, 21.965], [2.634, 4.577, 19.945], [5.052, 10.081, 15.002], [6.448, 2.755, 21.759], [1.581, 2.807, 19.796], [3.051, 2.856, 18.03], [7.886, 8.282, 19.421], [7.696, 2.753, 23.348], [3.603, 8.006, 23.778], [5.034, 4.509, 22.242], [4.185, 4.631, 18.457], [9.395, 1.379, 18.131], [1.2, 2.75, 21.779], [3.919, 2.758, 21.963], [8.677, 8.29, 17.671], [3.928, 8.089, 18.269], [5.136, 6.463, 18.148], [5.034, 8.01, 22.24], [5.036, 1.008, 22.242], [5.0, 9.828, 17.98], [1.159, 8.008, 23.739], [8.842, 4.503, 23.779], [0.077, 7.947, 20.165], [10.289, 8.007, 22.264], [8.89, 0.489, 14.024], [0.069, 1.095, 20.072], [2.452, 7.948, 19.594], [1.16, 1.008, 23.739], [8.846, 1.003, 23.78], [0.577, 0.817, 16.489], [9.173, 6.256, 21.969], [3.602, 4.508, 23.777], [6.612, 1.81, 14.586], [8.297, 1.636, 16.476], [7.836, 0.834, 19.395], [8.872, 2.356, 12.2], [5.482, 8.183, 14.112], [2.305, 10.01, 17.986], [0.078, 5.488, 17.978], [8.718, 6.993, 11.175], [8.487, 3.308, 18.82], [1.872, 2.425, 14.446], [2.264, 7.748, 13.66], [2.454, 7.952, 16.665], [5.422, 7.283, 12.426], [1.425, 4.497, 15.67], [1.255, 6.267, 16.597], [5.742, 1.968, 17.809], [8.339, 2.333, 14.096], [1.005, 9.392, 16.529], [2.594, 1.037, 19.934], [9.854, 4.169, 18.716], [0.2, 7.743, 17.341], [10.126, 9.86, 18.211], [5.316, 4.459, 16.69], [7.773, 4.155, 13.868], [3.427, 0.795, 13.179], [6.155, 6.099, 16.422]]}, "structure_after_r2SCAN": {"cell_angstrom": [10.5, 10.5, 29.0], "elements": "Si Si Si O O Si O Si O O O O O Si O Si O Si O O O Si O O Si O O O O O Si Si Si O Si Si O Si O O O O Si O Si O O O O O Si Si O O O Si Si O O O Si O O Si O O O O O O O O Hf O O O Hf O O O O O O O O O O O Hf Hf O O O O Hf O Hf Hf Hf Hf Hf O O O O Hf O Hf O Hf Hf O O O O Hf O O Hf O Hf Hf Hf O O Hf Hf O Hf Hf O O O O Hf O O O O O O O O O O O O Nb O O Be O O Nb O O O Nb O Nb Nb O Be O O O O O Nb", "tags": "1000001001111010101000100000111111001100000110100011111111101111011010001222122122122221111112211121212112121222112111222112211122122121112212211111111111111111111111111", "positions_angstrom": [[4.922, 5.809, 11.75], [4.351, 6.326, 8.802], [2.448, 8.462, 7.953], [2.838, 4.144, 6.113], [7.627, 9.33, 5.255], [5.653, 1.527, 7.702], [5.105, 0.803, 9.021], [7.677, 0.293, 5.949], [6.146, 0.677, 6.383], [1.93, 6.586, 12.072], [9.921, 8.781, 12.951], [4.157, 6.216, 10.384], [3.464, 0.88, 15.932], [7.079, 5.138, 6.055], [8.511, 6.288, 12.499], [1.261, 4.443, 6.362], [2.161, 4.371, 10.434], [0.442, 7.311, 6.303], [4.365, 9.471, 10.875], [1.574, 8.473, 6.569], [0.241, 3.421, 5.561], [9.214, 2.897, 5.878], [2.085, 9.529, 14.802], [8.537, 1.519, 5.219], [8.112, 7.9, 5.885], [5.745, 7.101, 8.643], [7.882, 7.853, 7.506], [10.353, 6.924, 7.754], [0.021, 3.005, 10.186], [1.786, 9.189, 12.03], [0.169, 7.239, 9.326], [0.176, 9.324, 11.635], [7.343, 5.353, 13.045], [0.115, 5.761, 10.003], [7.291, 6.694, 8.495], [4.309, 4.074, 6.791], [2.857, 5.717, 17.781], [8.906, 9.273, 14.13], [3.362, 9.729, 8.301], [4.557, 2.524, 7.104], [8.149, 4.062, 5.494], [8.451, 0.153, 7.367], [8.473, 1.536, 8.236], [9.989, 8.14, 10.606], [3.914, 10.454, 9.64], [7.405, 5.312, 7.647], [1.473, 8.21, 9.237], [3.285, 7.091, 7.867], [7.002, 2.208, 8.305], [9.685, 7.836, 5.451], [3.226, 10.159, 11.904], [9.734, 1.766, 10.922], [8.082, 6.675, 9.851], [3.8, 4.838, 12.446], [10.536, 0.376, 11.296], [3.594, -0.108, 14.553], [0.912, 3.566, 14.25], [8.821, 1.177, 9.74], [1.134, 4.318, 12.867], [4.376, 4.826, 8.226], [2.275, 4.986, 11.923], [6.304, 4.983, 11.823], [5.346, 7.478, 16.022], [0.776, 4.307, 9.588], [0.984, 4.418, 7.982], [2.802, 0.677, 10.593], [3.833, 8.98, 13.299], [9.368, 2.627, 7.476], [7.368, 8.676, 14.01], [7.318, 6.586, 5.321], [1.026, 5.926, 5.725], [5.529, 4.662, 5.866], [1.148, 9.409, 19.633], [4.0, 5.923, 21.879], [6.487, 0.677, 23.638], [4.0, 9.423, 21.881], [6.856, 2.271, 19.545], [6.529, 5.924, 21.681], [1.282, 5.919, 21.702], [0.976, 6.85, 14.778], [6.486, 4.175, 23.636], [3.688, 0.669, 23.699], [5.36, 0.689, 20.025], [8.927, 7.671, 23.702], [1.242, 4.17, 23.658], [6.487, 7.68, 23.631], [9.256, 2.416, 21.887], [0.149, 4.125, 20.08], [6.543, 9.344, 19.559], [6.512, 0.65, 16.211], [5.14, 7.944, 19.97], [6.487, 6.118, 14.308], [7.45, 9.524, 16.92], [6.529, 9.43, 21.677], [2.539, 5.92, 23.282], [7.962, 6.226, 16.822], [1.376, 5.939, 19.639], [1.822, 2.07, 16.287], [10.374, 0.668, 22.182], [3.994, 0.656, 18.413], [7.78, 9.421, 23.266], [3.655, 6.769, 14.295], [1.284, 9.421, 21.701], [5.471, 3.783, 19.799], [0.476, 2.598, 17.982], [2.538, 2.419, 23.281], [9.955, 3.187, 14.804], [10.371, 4.168, 22.184], [9.651, 8.844, 15.508], [7.78, 5.921, 23.268], [2.538, 9.42, 23.282], [9.256, 9.419, 21.885], [2.731, 4.284, 19.809], [5.146, 9.877, 14.993], [6.531, 2.419, 21.679], [1.666, 2.511, 19.712], [3.106, 2.531, 17.94], [7.921, 8.036, 19.187], [7.779, 2.418, 23.268], [3.687, 7.67, 23.698], [5.118, 4.173, 22.162], [4.305, 4.265, 18.321], [9.459, 1.117, 18.002], [1.284, 2.415, 21.7], [4.002, 2.422, 21.883], [8.693, 8.078, 17.43], [4.098, 7.671, 18.181], [5.356, 6.075, 18.093], [5.117, 7.674, 22.16], [5.119, 0.673, 22.162], [5.031, 9.495, 17.957], [1.243, 7.672, 23.659], [8.926, 4.168, 23.7], [0.16, 7.631, 20.083], [10.372, 7.671, 22.184], [8.872, 0.356, 13.98], [0.135, 0.787, 19.963], [2.531, 7.698, 19.443], [1.243, 0.672, 23.659], [8.929, 0.667, 23.7], [0.497, 0.609, 16.371], [9.257, 5.92, 21.89], [3.686, 4.172, 23.697], [6.61, 1.688, 14.5], [8.324, 1.557, 16.357], [7.878, 0.52, 19.23], [8.963, 2.285, 12.227], [5.536, 8.021, 14.118], [2.23, 9.89, 17.89], [0.302, 5.213, 17.917], [8.766, 6.884, 11.152], [8.579, 3.017, 18.767], [1.764, 2.215, 14.338], [2.258, 7.642, 13.612], [2.529, 7.798, 16.613], [5.367, 7.252, 12.384], [1.597, 4.313, 15.608], [1.406, 6.067, 16.535], [5.754, 1.729, 17.768], [8.365, 2.218, 14.116], [1.03, 9.18, 16.463], [2.694, 0.754, 19.912], [9.983, 3.862, 18.644], [0.234, 7.491, 17.199], [10.139, 9.576, 18.102], [5.407, 4.151, 16.53], [7.712, 4.013, 13.829], [3.458, 0.735, 13.137], [6.252, 5.788, 16.308]]}, "run_times": ["melt and quench of 2 cells with the learned potential PET-MAD, 64 runs (169 atoms): 3,645 to 6,798 s each on 4 vCPUs (AMD EPYC).", "r²SCAN relaxation, 128 runs (169 atoms): 113 to 1,267 s each on 16 vCPUs (AMD EPYC, Intel Xeon).", "HSE06 single point, 4 runs (169 atoms): 490 to 841 s each on 16 vCPUs (AMD EPYC, Intel Xeon)."]}